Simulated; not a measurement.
{"formula": "GaAl2Sb3", "space_group": "Cc", "property": "point defect", "of": {"defect": "interstitial H"}, "method": {"name": "HSE06 supercell at one k-point, with the atoms held where r²SCAN+rVV10 left them after a search in PBEsol, and corrected for its size", "program": "VASP 6.6.1, with our DFT code for the band gap and the permittivities, and pydefect 0.10.1 for the correction", "known_error": "Hydrogen's levels were 0.09 eV from measured ones on average in eight semiconductors."}, "notes": ["Charges from +1 to −1 were calculated, in a supercell of 48 atoms whose images lie 11.5 Å apart. There, at one mean-value k-point, away from Γ, VASP relaxed eleven defect structures with PBEsol, and then, with r²SCAN+rVV10, the best at each charge that the defect held. A relaxation stops, often at its first step in the second functional, once it is predicted to gain under 4 meV more in the first or 8 meV in the second, and that gain is counted. One that runs out of steps may have up to 50 meV left. The size correction (after Kumagai and Oba) uses a static permittivity of 12.7 to 12.8 by axis.", "Only its likeliest places were calculated, so a lower one may have been missed. Only the nearest neighbours are listed, so longer bonds may be left out.", "The remaining notes are on the crystal's structure and ground state.", "The gap in r²SCAN+rVV10 is typically 20 to 30% too narrow, by our tests.", "With spin–orbit coupling a gap in r²SCAN+rVV10 is usually too narrow, so it needn't be nearer the real one than the gap without."], "structure": {"cell": {"a": 7.518, "b": 13.024, "c": 7.519, "beta": 109.38}, "sites": [["Ga", "4a", 0, 0.0828, 0], ["Al", "4a", -0.0003, 0.2496, 0.5], ["Al", "4a", 0.0005, 0.4165, 1.0003], ["Sb", "4a", 0.1244, 0.0826, 0.3736], ["Sb", "4a", 0.1244, 0.2489, 0.8752], ["Sb", "4a", 0.1266, 0.4166, 0.3756]], "relaxed_in": "r²SCAN+rVV10", "starting_structure": "a calculated one from the Alexandria database"}, "values": {"host_band_gap_eV": 1.58, "stable_charges": [1, -1], "transition_levels": [{"charges": "+1/-1", "above_valence_band_eV": 0.61, "below_conduction_band_eV": 0.98}]}, "ground_state": {"method": "r²SCAN+rVV10", "program": "our DFT code", "energy_above_hull_meV_per_atom": 3, "magnetic_order": "none"}, "notes_on_the_results": {"notes": ["VASP then ran HSE06 on three of the defect's structures and on the perfect cell, with the atoms held. Those are the states that were stable in r²SCAN or might become so, and the hybrid hasn't tested any other charge. The valence-band top is the perfect cell's highest level, moved by r²SCAN's step from its k-point to the true top, and the gap of 1.6 eV is HSE06's by our DFT code. These values leave out spin–orbit coupling, which narrows the ground state's gap by 0.21 eV.", "As the Fermi level rises through the gap, the defect's charge goes from +1 to −1. (+1/−1) lies 0.61 eV above the valence-band top and 0.98 eV below the conduction-band bottom. It takes more than one electron at once (negative U), and there the charge 0 lies 0.44 eV higher.", "Counting from the valence-band top, the study from r²SCAN+rVV10's energies, in the same gap, has (+1/−1) at 0.47 eV.", "At a charge of +1, it has 1 Sb at 1.74 Å and 1 Ga at 1.80 Å. At a charge of −1, it has 2 Al at 1.77 to 1.85 Å."]}, "run_times": {"this_property": ["Our DFT code, r²SCAN single point, 2 runs (12 atoms): 10 s (3×3×3 k-mesh) and 43 s (5×5×5 k-mesh) on 4 vCPUs.", "Our DFT code, r²SCAN single point with band energies (12 atoms, 3×3×3 k-mesh, bands at 76 k-points): 12 s on 16 vCPUs (Intel Xeon).", "Our DFT code, r²SCAN single point with band energies, 4 runs (12 atoms): from 11 s (3×3×3 k-mesh, bands at 9 k-points) to 20 s (4×4×4 k-mesh, bands at 4 k-points) on 4 vCPUs (AMD EPYC), summing to 67 s.", "Our DFT code, HSE06 single point with band energies (12 atoms, 36 k-points, bands at 2 k-points): 2.2 min on 16 vCPUs (AMD EPYC).", "Our DFT code, r²SCAN DFPT Γ-point phonons, permittivity and Born charges with their ground state (12 atoms, 4×4×4 k-mesh, 6×6×6 k-mesh for the density and further k-points of its own for the field's response): 4.3 min on 16 vCPUs (AMD EPYC).", "pydefect, finite-size charge corrections, 13 runs: 2 to 3 s each on 4 vCPUs (Intel Xeon), summing to 30 s.", "Its runs, timed or not, include those on the perfect crystal, and the semilocal search for the defect's structures."]}}